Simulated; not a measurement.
{"formula": "Ba3V2O8", "space_group": "R-3m", "property": "relaxed structure and ground state", "method": {"name": "rVV10", "program": "VASP 6.6.1", "in_general": "The crystal is relaxed with density functional theory in VASP, a plane-wave PAW code, using rVV10, a nonlocal van der Waals functional, with spin. DFT starts from a learned potential's guess (PET-MAD or PET-OMat) where that lies near the starting structure, and from the starting structure too where the guess goes far. A few collinear magnetic orders are tried wherever a moment survives, and the relaxation keeps the starting symmetry unless such an order lowers it. All this is at 0 K, for perfectly ordered crystals, without zero-point energy, spin–orbit coupling or a Hubbard U. VASP gives the energies, forces and stresses, and our own optimiser moves the atoms and the cell, with the stress corrected for the finite cutoff."}, "values": {"volume_Å3_per_atom": 16.15, "density_g_per_cm3": 5.08, "formation_energy_eV_per_atom": -3.104, "band_gap_eV": 3.61, "least_direct_gap_eV": 3.78, "magnetic_order": "none"}, "structure": {"cell": {"a": 5.822, "c": 21.459}, "sites": [["Ba", "3a", 0, 0, 0], ["Ba", "6c", 0, 0, 0.2051], ["V", "6c", 0, 0, 0.4072], ["O", "6c", 0, 0, 0.327], ["O", "18h", 0.1621, 0.8379, 0.5655]], "relaxed_in": "rVV10", "starting_structure": "a measured one from the Crystallography Open Database", "before_relaxation": {"space_group": "R-3m", "cell": {"a": 5.773, "c": 21.339}, "sites": [["Ba", "3a", 0, 0, 0], ["Ba", "6c", 0, 0, 0.2051], ["V", "6c", 0, 0, 0.4073], ["O", "6c", 0, 0, 0.3282], ["O", "18h", 0.1616, 0.8384, 0.5655]]}}, "measured": ["Measured at an unlisted temperature: a = 5.773 Å and c = 21.339 Å (Solid State Sciences 10, 370, 2008; COD 9017819). The relaxed volume is 2.3% larger. In the measured cell, the relaxed fractional coordinates put every atom within 0.03 Å of its measured place."], "notes_on_the_results": {"notes": ["Relaxed Ba₃V₂O₈: space group R-3m, 13 atoms in the primitive cell, 16.15 Å³ per atom, 5.08 g/cm³", "Neighbours: Ba1 has 12 O (6 at 2.77 and 6 at 3.36 Å). Ba2 has 10 O (1 at 2.62, 3 at 2.82 and 6 at 2.97 Å). V has 4 O (1 at 1.72 and 3 at 1.74 Å) [VO₄ tetrahedron]. O1 has 1 V at 1.72 Å and 4 Ba (1 at 2.62 and 3 at 3.36 Å). O2 has 1 V at 1.74 Å and 4 Ba (1 at 2.77, 1 at 2.82 and 2 at 2.97 Å). The shortest Ba–V distance is 3.56 Å, Ba–Ba 3.74 Å and V–V 3.98 Å.", "Formation energy: −3.104 eV per atom, from bcc Ba (space group Im-3m), bcc V (space group Im-3m) and O₂ molecules.", "Magnetism: no moments survive from a start with parallel spins.", "Band gap (rVV10): 3.61 eV, indirect, from the zone-boundary point k = (0, 0, 1.5) to the zone-boundary point k = (0.5, 0, 0.5). The least direct gap is 3.78 eV, at the zone-boundary point k = (0.5, 0, 0.5). Here k is in the reciprocal axes of the conventional cell."]}, "run_times": {"this_calculation": ["VASP, rVV10 single point, 2 runs (13 atoms): 57 s (25 k-points, spin-polarised, light settings) and 87 s (108 k-points) on 16 vCPUs.", "The learned potential PET-OMat, finite-difference Hessian to precondition DFT's relaxation (13 atoms): 8 s on 4 vCPUs (Intel Xeon).", "VASP, rVV10 relaxation (13 atoms, 25 k-points, 4 steps): 2.5 min on 16 vCPUs (Intel Xeon).", "VASP, rVV10 single point with band energies (13 atoms, 50 k-points, bands at 95 k-points): 4.1 min on 16 vCPUs (AMD EPYC).", "Together these used 2.4 vCPU-hours."]}}